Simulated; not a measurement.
{"series": "Core levels of the products of the adsorption of the methylchlorosilanes on bare Rh(111)", "what_changes": "the number of Cl", "about": "These values are gathered from the members' own records, and the series may have further members that aren't given here. A pair of members is compared in the methods that have both. The methods disagree on it if two put it in opposite orders, each by more than any stated margin, and it's otherwise too close to tell if one is within that margin. Signs are counted likewise. A percentage is null where the mean size is within the margin. Agreement between methods doesn't show that they're right.", "quantities": [{"quantity": "Si 2p3/2 binding energy from the Fermi level, in eV", "methods_and_checks": ["Plane-wave PAW DFT in VASP 6.6.1, as the difference of total energies with and without a core hole, corrected on a surface for the hole's periodic images. Each functional takes the same structure, which r²SCAN+rVV10 in our DFT code relaxed, mostly from a learned potential's proposal. Each element's binding energies are tied to one measured line, so the functionals' agreement on their size shows little, and it's their changes between members that test them. The runs have a frozen core, and on our test molecules r²SCAN's 2p shifts of Al, Si, P and S were on average 6 to 7% larger than all-electron PySCF's, by up to 0.6 eV, and some metals' were off by as large a share or more. A small shift whose initial- and final-state parts nearly cancel can be off by a larger one. A member with unlike atoms of an element gives the sort that its note names. Unless the quantity names an element, that atom can be of another element from one member to the next, as the one that binds comes first. Outside metals each face has its own zero, its vacuum level, so a change of binding energy between faces includes that of their potentials, and spectra wouldn't show it as it stands. Members can differ in their site and coverage, and their own records have the known errors."], "members": [{"member": "SiMe3Cl", "note": "2p3/2 of Si in C2H6Si, bonded to 2 C, and to 3 Rh of the surface; its sort is unchecked against measurements", "r²SCAN": 99.23, "RPBE": 99.3, "PBEsol": 99.35}, {"member": "SiMe2Cl2", "note": "2p3/2 of Si in C2H6ClSi, bonded to 2 C and Cl, and to Rh of the surface; its sort is unchecked against measurements", "r²SCAN": 99.95, "RPBE": 99.97, "PBEsol": 99.99}, {"member": "SiMeCl3", "note": "2p3/2 of Si in CH3Cl2Si, bonded to C and 2 Cl, and to Rh of the surface; its sort is unchecked against measurements", "r²SCAN": 100.89, "RPBE": 100.86, "PBEsol": 100.87}, {"member": "SiCl4", "note": "2p3/2 of Si in Cl3Si, bonded to 3 Cl, and to Rh of the surface; its sort is unchecked against measurements", "r²SCAN": 101.45, "RPBE": 101.37, "PBEsol": 101.38}], "agreement": {"margin": 0.1, "all methods": {"on_each_member's_sign": {"agree": 4, "disagree": 0}, "on_each_pair's_order": {"agree": 6, "disagree": 0}}, "RPBE against r²SCAN": {"on_each_member's_sign": {"agree": 4, "disagree": 0}, "on_each_pair's_order": {"agree": 6, "disagree": 0}, "mean_difference": -0.005, "mean_absolute_difference_as_percent_of_the_mean_size": 0.0, "mean_absolute_difference_in_changes_between_members_as_percent_of_their_mean_size": 6.6}, "PBEsol against r²SCAN": {"on_each_member's_sign": {"agree": 4, "disagree": 0}, "on_each_pair's_order": {"agree": 6, "disagree": 0}, "mean_difference": 0.0175, "mean_absolute_difference_as_percent_of_the_mean_size": 0.1, "mean_absolute_difference_in_changes_between_members_as_percent_of_their_mean_size": 8.3}}}, {"quantity": "shift of the named atom's line from the free molecule's, in eV", "methods_and_checks": ["Plane-wave PAW DFT in VASP 6.6.1, as the difference of total energies with and without a core hole, corrected on a surface for the hole's periodic images. Each functional takes the same structure, which r²SCAN+rVV10 in our DFT code relaxed, mostly from a learned potential's proposal. Each element's binding energies are tied to one measured line, so the functionals' agreement on their size shows little, and it's their changes between members that test them. The runs have a frozen core, and on our test molecules r²SCAN's 2p shifts of Al, Si, P and S were on average 6 to 7% larger than all-electron PySCF's, by up to 0.6 eV, and some metals' were off by as large a share or more. A small shift whose initial- and final-state parts nearly cancel can be off by a larger one. A member with unlike atoms of an element gives the sort that its note names. Unless the quantity names an element, that atom can be of another element from one member to the next, as the one that binds comes first. Outside metals each face has its own zero, its vacuum level, so a change of binding energy between faces includes that of their potentials, and spectra wouldn't show it as it stands. Members can differ in their site and coverage, and their own records have the known errors."], "members": [{"member": "SiMe3Cl", "note": "2p3/2 of Si in C2H6Si, bonded to 2 C, and to 3 Rh of the surface; counted from free SiMe3Cl's Si bonded to 3 C and Cl; its sort is unchecked against measurements", "r²SCAN": -2.55, "RPBE": -2.54, "PBEsol": -2.25}, {"member": "SiMe2Cl2", "note": "2p3/2 of Si in C2H6ClSi, bonded to 2 C and Cl, and to Rh of the surface; counted from free SiMe2Cl2's Si bonded to 2 C and 2 Cl; its sort is unchecked against measurements", "r²SCAN": -2.97, "RPBE": -2.96, "PBEsol": -2.71}, {"member": "SiMeCl3", "note": "2p3/2 of Si in CH3Cl2Si, bonded to C and 2 Cl, and to Rh of the surface; counted from free SiMeCl3's Si bonded to C and 3 Cl; its sort is unchecked against measurements", "r²SCAN": -3.13, "RPBE": -3.1, "PBEsol": -2.84}, {"member": "SiCl4", "note": "2p3/2 of Si in Cl3Si, bonded to 3 Cl, and to Rh of the surface; counted from free SiCl4's Si bonded to 4 Cl; its sort is unchecked against measurements", "r²SCAN": -3.62, "RPBE": -3.58, "PBEsol": -3.32}], "agreement": {"margin": 0.1, "all methods": {"on_each_member's_sign": {"agree": 4, "disagree": 0}, "on_each_pair's_order": {"agree": 6, "disagree": 0}}, "RPBE against r²SCAN": {"on_each_member's_sign": {"agree": 4, "disagree": 0}, "on_each_pair's_order": {"agree": 6, "disagree": 0}, "mean_difference": 0.0225, "mean_absolute_difference_as_percent_of_the_mean_size": 0.7, "mean_absolute_difference_in_changes_between_members_as_percent_of_their_mean_size": 3.3}, "PBEsol against r²SCAN": {"on_each_member's_sign": {"agree": 4, "disagree": 0}, "on_each_pair's_order": {"agree": 6, "disagree": 0}, "mean_difference": 0.288, "mean_absolute_difference_as_percent_of_the_mean_size": 9.4, "mean_absolute_difference_in_changes_between_members_as_percent_of_their_mean_size": 3.9}}}, {"quantity": "Cl 2p3/2 binding energy from the Fermi level, in eV", "methods_and_checks": ["Plane-wave PAW DFT in VASP 6.6.1, as the difference of total energies with and without a core hole, corrected on a surface for the hole's periodic images. Each functional takes the same structure, which r²SCAN+rVV10 in our DFT code relaxed, mostly from a learned potential's proposal. Each element's binding energies are tied to one measured line, so the functionals' agreement on their size shows little, and it's their changes between members that test them. The runs have a frozen core, and on our test molecules r²SCAN's 2p shifts of Al, Si, P and S were on average 6 to 7% larger than all-electron PySCF's, by up to 0.6 eV, and some metals' were off by as large a share or more. A small shift whose initial- and final-state parts nearly cancel can be off by a larger one. A member with unlike atoms of an element gives the sort that its note names. Unless the quantity names an element, that atom can be of another element from one member to the next, as the one that binds comes first. Outside metals each face has its own zero, its vacuum level, so a change of binding energy between faces includes that of their potentials, and spectra wouldn't show it as it stands. Members can differ in their site and coverage, and their own records have the known errors."], "members": [{"member": "SiMe3Cl", "note": "2p3/2 of Cl, bonded to 3 Rh of the surface; its sort is unchecked against measurements", "r²SCAN": 198.57, "RPBE": 198.63, "PBEsol": 198.69}, {"member": "SiMe2Cl2", "note": "2p3/2 of Cl, bonded to 3 Rh of the surface; its sort is unchecked against measurements", "r²SCAN": 198.65, "RPBE": 198.72, "PBEsol": 198.78}, {"member": "SiMeCl3", "note": "2p3/2 of Cl, bonded to 3 Rh of the surface; its sort is unchecked against measurements", "r²SCAN": 198.64, "RPBE": 198.72, "PBEsol": 198.77}, {"member": "SiCl4", "note": "2p3/2 of Cl, bonded to 3 Rh of the surface; its sort is unchecked against measurements", "r²SCAN": 198.63, "RPBE": 198.71, "PBEsol": 198.77}], "agreement": {"margin": 0.1, "all methods": {"on_each_member's_sign": {"agree": 4, "disagree": 0}, "on_each_pair's_order": {"agree": 0, "disagree": 0, "too_close_to_tell": 6}}, "RPBE against r²SCAN": {"on_each_member's_sign": {"agree": 4, "disagree": 0}, "on_each_pair's_order": {"agree": 0, "disagree": 0, "too_close_to_tell": 6}, "mean_difference": 0.0725, "mean_absolute_difference_as_percent_of_the_mean_size": 0.0, "mean_absolute_difference_in_changes_between_members_as_percent_of_their_mean_size": null}, "PBEsol against r²SCAN": {"on_each_member's_sign": {"agree": 4, "disagree": 0}, "on_each_pair's_order": {"agree": 0, "disagree": 0, "too_close_to_tell": 6}, "mean_difference": 0.13, "mean_absolute_difference_as_percent_of_the_mean_size": 0.1, "mean_absolute_difference_in_changes_between_members_as_percent_of_their_mean_size": null}}}, {"quantity": "C 1s binding energy from the Fermi level, in eV", "methods_and_checks": ["Plane-wave PAW DFT in VASP 6.6.1, as the difference of total energies with and without a core hole, corrected on a surface for the hole's periodic images. Each functional takes the same structure, which r²SCAN+rVV10 in our DFT code relaxed, mostly from a learned potential's proposal. Each element's binding energies are tied to one measured line, so the functionals' agreement on their size shows little, and it's their changes between members that test them. The runs have a frozen core, and on our test molecules r²SCAN's 2p shifts of Al, Si, P and S were on average 6 to 7% larger than all-electron PySCF's, by up to 0.6 eV, and some metals' were off by as large a share or more. A small shift whose initial- and final-state parts nearly cancel can be off by a larger one. A member with unlike atoms of an element gives the sort that its note names. Unless the quantity names an element, that atom can be of another element from one member to the next, as the one that binds comes first. Outside metals each face has its own zero, its vacuum level, so a change of binding energy between faces includes that of their potentials, and spectra wouldn't show it as it stands. Members can differ in their site and coverage, and their own records have the known errors."], "members": [{"member": "SiMe3Cl", "note": "1s of C in CH3, bonded to 3 H, and to 2 Rh of the surface; its sort is unchecked against measurements", "r²SCAN": 283.85, "RPBE": 283.91, "PBEsol": 283.94}, {"member": "SiMe2Cl2", "note": "1s of C in C2H6ClSi, bonded to 3 H and Si; its sort is unchecked against measurements", "r²SCAN": 283.55, "RPBE": 283.6, "PBEsol": 283.55}, {"member": "SiMeCl3", "note": "1s of C in CH3Cl2Si, bonded to 3 H and Si; its sort is unchecked against measurements", "r²SCAN": 284.03, "RPBE": 284.08, "PBEsol": 284.01}], "agreement": {"margin": 0.1, "all methods": {"on_each_member's_sign": {"agree": 3, "disagree": 0}, "on_each_pair's_order": {"agree": 2, "disagree": 0, "too_close_to_tell": 1}}, "RPBE against r²SCAN": {"on_each_member's_sign": {"agree": 3, "disagree": 0}, "on_each_pair's_order": {"agree": 3, "disagree": 0}, "mean_difference": 0.0533, "mean_absolute_difference_as_percent_of_the_mean_size": 0.0, "mean_absolute_difference_in_changes_between_members_as_percent_of_their_mean_size": 2.1}, "PBEsol against r²SCAN": {"on_each_member's_sign": {"agree": 3, "disagree": 0}, "on_each_pair's_order": {"agree": 2, "disagree": 0, "too_close_to_tell": 1}, "mean_difference": 0.0233, "mean_absolute_difference_as_percent_of_the_mean_size": 0.0, "mean_absolute_difference_in_changes_between_members_as_percent_of_their_mean_size": 22.9}}}, {"quantity": "shift from the substrate's own line, of a surface atom that the species has changed, in eV", "methods_and_checks": ["Plane-wave PAW DFT in VASP 6.6.1, as the difference of total energies with and without a core hole, corrected on a surface for the hole's periodic images. Each functional takes the same structure, which r²SCAN+rVV10 in our DFT code relaxed, mostly from a learned potential's proposal. Each element's binding energies are tied to one measured line, so the functionals' agreement on their size shows little, and it's their changes between members that test them. The runs have a frozen core, and on our test molecules r²SCAN's 2p shifts of Al, Si, P and S were on average 6 to 7% larger than all-electron PySCF's, by up to 0.6 eV, and some metals' were off by as large a share or more. A small shift whose initial- and final-state parts nearly cancel can be off by a larger one. A member with unlike atoms of an element gives the sort that its note names. Unless the quantity names an element, that atom can be of another element from one member to the next, as the one that binds comes first. Outside metals each face has its own zero, its vacuum level, so a change of binding energy between faces includes that of their potentials, and spectra wouldn't show it as it stands. Members can differ in their site and coverage, and their own records have the known errors."], "members": [{"member": "SiMe3Cl", "note": "3d5/2 of surface Rh bonded to 9 Rh, and to C and Si of the species; its sort is unchecked against measurements", "r²SCAN": 0.09, "RPBE": 0.04, "PBEsol": 0.0}, {"member": "SiMe2Cl2", "note": "3d5/2 of surface Rh bonded to 9 Rh, and to Si of the species; its sort is unchecked against measurements", "r²SCAN": -0.11, "RPBE": -0.15, "PBEsol": -0.2}, {"member": "SiMeCl3", "note": "3d5/2 of surface Rh bonded to 9 Rh, and to Si of the species; its sort is unchecked against measurements", "r²SCAN": -0.01, "RPBE": -0.06, "PBEsol": -0.11}, {"member": "SiCl4", "note": "3d5/2 of surface Rh bonded to 9 Rh, and to Si of the species; its sort is unchecked against measurements", "r²SCAN": 0.01, "RPBE": -0.04, "PBEsol": -0.08}], "agreement": {"margin": 0.1, "all methods": {"on_each_member's_sign": {"agree": 1, "disagree": 0, "too_close_to_tell": 3}, "on_each_pair's_order": {"agree": 2, "disagree": 0, "too_close_to_tell": 4}}, "RPBE against r²SCAN": {"on_each_member's_sign": {"agree": 1, "disagree": 0, "too_close_to_tell": 3}, "on_each_pair's_order": {"agree": 2, "disagree": 0, "too_close_to_tell": 4}, "mean_difference": -0.0475, "mean_absolute_difference_as_percent_of_the_mean_size": null, "mean_absolute_difference_in_changes_between_members_as_percent_of_their_mean_size": 4.8}, "PBEsol against r²SCAN": {"on_each_member's_sign": {"agree": 1, "disagree": 0, "too_close_to_tell": 3}, "on_each_pair's_order": {"agree": 2, "disagree": 0, "too_close_to_tell": 4}, "mean_difference": -0.0925, "mean_absolute_difference_as_percent_of_the_mean_size": null, "mean_absolute_difference_in_changes_between_members_as_percent_of_their_mean_size": 4.8}}}]}